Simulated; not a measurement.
{"formula": "NiFe2O4", "space_group": "Imma", "property": "a magnetic insulator's quasiparticle gap, and each spin's band edges", "method": {"name": "spin-polarised G₀W₀, starting from the crystal as relaxed in r²SCAN+U (U = 2.4 eV on Ni and 2.5 eV on Fe)", "program": "VASP 6.6.1; our DFT code", "settings": {"start": "r²SCAN"}, "as_run": ["G₀W₀ from r²SCAN, by VASP, on its structure and magnetic order from r²SCAN+U, with the screening's full dependence on frequency and without spin–orbit coupling or phonons. The d orbitals of Fe and Ni are filled as in the ground state, but neither r²SCAN nor G₀W₀ has a U.", "The shifts are those of like states in PBEsol+U, at the edges' k-points and others near them in energy. They are found in a fixed potential, so any reordering of the d orbitals is left out."], "by_quantity": ["band gap, least direct gap: G₀W₀ from r²SCAN", "band gap: G₀W₀ from r²SCAN with spin–orbit coupling"], "spin_orbit_shift_from": {"band gap": "PBEsol+U"}, "in_general": "One step of many-body perturbation theory corrects each spin's band edges, in the ground state's magnetic order. Multiplets and phonons are left out, as is spin–orbit coupling unless named. Against 15 magnets' measured, mostly optical gaps, G₀W₀ from r²SCAN missed by 0.35 eV on average. From HSE06 it was near for Mn²⁺, and otherwise 0.8–1.8 eV too wide. In one more, nearly gapless in r²SCAN, both were far too narrow. VASP calculates every self-energy. Our own scripts extrapolate its results in mesh and basis, carry the basis's effect from state to state by a fit, interpolate between k-points, and add spin–orbit shifts from r²SCAN+U, or else PBEsol+U.", "caveats": ["In tests on several magnets, a second GW code with other pseudopotentials gave gaps up to 0.6 eV wider or narrower, which the stated numerical error doesn't cover.", "The real crystal is a cubic inverse spinel, with Ni and Fe mixed on the octahedral sites. This is an ordered model of it, in Imma, whose a and b axes lie at 45° to the cube's."]}, "caution": "Some of these results are doubtful; see the notes after them.", "structure": {"cell": {"a": 5.931, "b": 5.904, "c": 8.333}, "sites": [["Ni", "4a", 0, 0, 0], ["Fe", "4c", 0.25, 0.25, 0.25], ["Fe", "4e", 0, 0.25, 0.6211], ["O", "8h", 0, 0.0145, 0.2481], ["O", "8i", 0.2411, 0.25, 0.0095]], "relaxed_in": "r²SCAN+U (U = 2.4 eV on Ni and 2.5 eV on Fe)", "starting_structure": "a calculated one from the Materials Project"}, "values": {"band_gap_by_G₀W₀_from_r²SCAN_in_eV": 1.89, "least_direct_gap_within_one_spin_by_G₀W₀_from_r²SCAN_in_eV": 1.92, "splitting_of_the_conduction_edge_between_the_spins_by_G₀W₀_from_r²SCAN_in_eV": 0.76, "splitting_of_the_valence_edge_between_the_spins_by_G₀W₀_from_r²SCAN_in_eV": 0.1, "edges_in_opposite_spins_by_G₀W₀_from_r²SCAN": null, "band_gap_of_the_r²SCAN_run_from_which_G₀W₀_starts_in_eV": 0.73, "margin_from_the_conduction_edge_up_to_the_lowest_empty_d_level_by_G₀W₀_from_r²SCAN_in_eV": 0, "band_gap_by_G₀W₀_from_r²SCAN_with_spin–orbit_coupling_in_eV": 1.88, "splitting_of_the_conduction_edge_between_the_spins_by_G₀W₀_from_r²SCAN_with_spin–orbit_coupling_in_eV": 0.76, "margin_from_the_conduction_edge_up_to_the_lowest_empty_d_level_by_G₀W₀_from_r²SCAN_with_spin–orbit_coupling_in_eV": 0}, "notes_on_the_results": {"notes": ["G₀W₀ from r²SCAN, by VASP, on its structure and magnetic order from r²SCAN+U, with the screening's full dependence on frequency and without spin–orbit coupling or phonons. The d orbitals of Fe and Ni are filled as in the ground state, but neither r²SCAN nor G₀W₀ has a U.", "Band gap by G₀W₀: 1.89 eV, indirect, from the zone-boundary point k = (0, 0, 1) to Γ. Both edges belong to the minority spin. The least direct gap within one spin is 1.92 eV, at the zone-boundary point k = (0, 0, 1). Other k-points, in another valley or along a flat band, lie so near an edge in energy that whether the gap is direct is too close to tell. In r²SCAN+U the valence-band top lies elsewhere, at Γ. Here k is in the reciprocal axes of the conventional cell.", "The valence top of the minority spin lies 0.10 eV above the other spin's, and the conduction bottom of the minority spin lies 0.76 eV below the other spin's. So either spin may have the valence top, whichever is named here. In r²SCAN+U the two bottoms lie 0.67 eV apart, and in r²SCAN they lie 0.84 eV apart.", "By their charge within the atoms' spheres, at the nearest k-points that were calculated, the states at the top are 67% Ni d and 21% O p, and those at the bottom 81% Fe d. Those at the other spin's bottom are 82% Fe d. In these runs r²SCAN's own gap is 0.73 eV, and these two states lie 0.98 eV apart in it. The electrons' permittivity ε∞, in the RPA on r²SCAN's orbitals, is 7.5 on the finest mesh. The quasiparticles' weights Z are 0.63 at the top and 0.64 at the bottom.", "Convergence: meshes of 4 and 16 k-points, with the screening and the empty bands cut off at 100 eV, put the two edge states 2.27 eV apart. Extrapolating the mesh changes that by +0.01 eV, and extrapolating the basis by −0.38 eV. These steps are numerical, and only their sum is G₀W₀'s gap. The basis's effect was found on a coarse mesh, with cutoffs of up to 370 eV, and carried to these states by a fit on their orbitals. The gap's numerical error is about ±0.07 eV, mostly from the basis. The error of the conduction bottoms' distance is about ±0.09 eV.", "With spin–orbit coupling and the spins along c, the gap is 1.88 eV and the two spins' conduction bottoms lie 0.76 eV apart. The shifts are those of like states in PBEsol+U, at the edges' k-points and others near them in energy. They are found in a fixed potential, so any reordering of the d orbitals is left out. Self-consistent r²SCAN+U was tried first, but didn't finish, or didn't reach this state or find its like levels."], "on_the_method": {"caveats": ["The gap's numerical error is about ±0.07 eV, mostly from the basis.", "The error of the conduction bottoms' distance is about ±0.09 eV."], "uncertainty_of_the_calculation": {"band gap": "0.07 eV"}}}, "run_times": {"this_calculation": ["Our DFT code, r²SCAN+U single point with band energies (14 atoms, 300 k-points, bands at 3 k-points, spin-polarised): 13 s on 16 vCPUs (AMD EPYC)."]}}